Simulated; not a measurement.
{"formula": "ErPO4", "space_group": "I4_1/amd", "property": "the electronic and static permittivities, Born charges and optical vibrations at Γ", "method": {"name": "the dielectric response, starting from the crystal as relaxed in PBE0", "program": "our DFT code", "run_in": "PBE0", "as_run": ["Our DFT code calculated the response to a field and the vibrations at Γ by perturbation theory in PBE0, for the relaxed crystal."], "by_quantity": ["birefringence: PBE0, of the electrons alone, at long wavelengths; in size", "refractive index: PBE0, of the electrons alone, at long wavelengths"], "in_general": "Perturbation theory gives the electronic permittivity and, except in most magnets, the Born charges. Where it can't take the ground state's functional, another stands in. Harmonic vibrations give the ions' part. Against measurements, r²SCAN's electronic permittivity was typically 5% off (HSE06's 2%), at worst 31% high or 66% low, and the top frequency 3%. Across 120 crystals, r²SCAN's static permittivity was typically 4% off below 20, and 21% above. Our DFT code gives the electrons' response and force constants. A repeat uses VASP. Our own scripts take slopes where runs give only forces or Berry phases, impose symmetry and sum rules, find the modes, and apply Gonze and Lee's formulas.", "caveats": ["Our PAW files hold the 4f electrons of Er in the core, as those of a trivalent ion, so its 4f moments and levels are left out unless a method treats that shell by name."]}, "notes": ["Our DFT code calculated the response to a field and the vibrations at Γ by perturbation theory in PBE0, for the relaxed crystal."], "values": {"electronic_permittivity": 3.01, "static_permittivity": 8.4, "refractive_index": 1.734, "birefringence": 0.093, "lowest_optical_vibration_at_Γ_in_cm⁻¹": 127, "highest_vibration_at_Γ_without_the_longitudinal_shift_in_cm⁻¹": 1080, "highest_vibration_at_Γ_with_the_longitudinal_shift_in_cm⁻¹": 1209}, "structure": {"origin_choice": 2, "cell": {"a": 6.852, "c": 5.963}, "sites": [["Er", "4a", 0, 0.75, 0.125], ["P", "4b", 0, 0.25, 0.375], ["O", "16h", 0, 0.0749, 0.2137]], "relaxed_in": "PBE0", "starting_structure": "a measured one from the Crystallography Open Database"}, "notes_on_the_results": {"notes": ["Electronic permittivity ε∞, with the ions held: 2.90 in the plane of a and b and 3.22 along c, with a mean of 3.01. Well below the gap and above the vibrations, the mean gives a refractive index of 1.734, and the birefringence is 0.093, with the higher index for a field along c.", "Born charges in e, as means over directions: Er +3.89, P +3.71 (principal values +3.39, +3.39 and +4.35), O −1.90 (principal values −2.86, −1.79 and −1.05).", "Static permittivity, with the ions free and the cell held: 8.07 in the plane of a and b and 9.15 along c, with a mean of 8.43. Of the 5.43 that the ions add to the mean, 2.67 comes from the vibration at 197 cm⁻¹ (kinetic energy 48% O, 35% Er and 18% P), 1.60 from that at 265 cm⁻¹ (55% O, 35% Er and 10% P) and 0.50 from that at 1007 cm⁻¹ (59% O and 41% P). The polar vibrations' mean frequency, weighted by what each adds and taken over inverse squares, is 240 cm⁻¹.", "Optical vibrations at Γ, without the longitudinal shift, run from 127 to 1080 cm⁻¹, and number 33. The lowest one's kinetic energy is 100% O, and the highest one's 60% O and 40% P. With the field that a long polar wave brings, the highest frequency in any direction is 1209 cm⁻¹, and that vibration's kinetic energy is 53% O and 47% P."]}, "run_times": {"this_calculation": ["Our DFT code, PBE0 DFPT Γ-point phonons with their ground state (12 atoms, 4×4×4 k-mesh): 6.1 min on 16 vCPUs (Intel Xeon).", "Our DFT code, PBE0 single point (12 atoms, 3×3×3 k-mesh): 10 s on 16 vCPUs (Intel Xeon).", "Our DFT code, PBE0 DFPT permittivity and Born charges with their ground state (12 atoms, 3×3×3 k-mesh): 46 s on 16 vCPUs (Intel Xeon).", "Together these used 1.9 vCPU-hours."]}}